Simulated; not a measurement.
{"formula": "ErPt2", "space_group": "Fd-3m", "property": "relaxed structure and ground state", "method": {"name": "optB86b-vdW", "program": "VASP 6.6.1", "in_general": "The crystal is relaxed with density functional theory in VASP, a plane-wave PAW code, using optB86b-vdW, a nonlocal van der Waals functional, with spin. DFT starts from a learned potential's guess (PET-MAD or PET-OMat) where that lies near the starting structure, and from the starting structure too where the guess goes far. A few collinear magnetic orders are tried wherever a moment survives, and the relaxation keeps the starting symmetry unless such an order lowers it. All this is at 0 K, for perfectly ordered crystals, without zero-point energy, spin–orbit coupling or a Hubbard U. VASP gives the energies, forces and stresses, and our own optimiser moves the atoms and the cell, with the stress corrected for the finite cutoff.", "caveats": ["Holding 4f in the core can leave false steps in formation energy against La and Lu, which keep it in the valence. We haven't measured them in optB86b-vdW. A frozen 4f shell overstates the lanthanides' contraction. In our r²SCAN tests against measured cells, insulators' volumes were typically 2% too large with Pr or Nd and 1 to 2% too small with Dy to Tm, against 0.5% too large with Y, La or Lu.", "Our PAW files hold the 4f electrons of Er in the core, as those of a trivalent ion, so its 4f moments and levels are left out unless a method treats that shell by name."]}, "notes": ["Er is calculated as trivalent, with its 4f electrons held in the core, so their moment and levels are left out.", "Holding 4f in the core can leave false steps in formation energy against La and Lu, which keep it in the valence. We haven't measured them in optB86b-vdW. A frozen 4f shell overstates the lanthanides' contraction. In our r²SCAN tests against measured cells, insulators' volumes were typically 2% too large with Pr or Nd and 1 to 2% too small with Dy to Tm, against 0.5% too large with Y, La or Lu."], "structure": {"origin_choice": 2, "cell": {"a": 7.603}, "sites": [["Er", "8a", 0.125, 0.125, 0.125], ["Pt", "16d", 0.5, 0.5, 0.5]], "relaxed_in": "optB86b-vdW", "starting_structure": "a measured one from the Crystallography Open Database", "before_relaxation": {"space_group": "Fd-3m", "origin_choice": 2, "cell": {"a": 7.575}, "sites": [["Er", "8a", 0.125, 0.125, 0.125], ["Pt", "16d", 0.5, 0.5, 0.5]]}}, "values": {"volume_Å3_per_atom": 18.31, "density_g_per_cm3": 16.85, "formation_energy_eV_per_atom": -1.125, "band_gap_eV": 0.0, "magnetic_order_without_4f_moments": "none"}, "measured": ["Measured at an unlisted temperature: a = 7.575 Å (Transactions of the Metallurgical Society of AIME 236, 1509, 1966; COD 1524291). The relaxed volume is 1.1% larger."], "notes_on_the_results": {"notes": ["Relaxed ErPt₂: space group Fd-3m, 6 atoms in the primitive cell, 18.31 Å³ per atom, 16.85 g/cm³", "Neighbours: Er has 12 Pt at 3.15 Å and 4 Er at 3.29 Å. Pt has 6 Pt at 2.69 Å and 6 Er at 3.15 Å [icosahedron].", "Formation energy: −1.125 eV per atom, from hcp Er (space group P6_3/mmc) and fcc Pt (space group Fm-3m).", "Magnetism: no moments. No lower state came from starting with parallel spins. Er's 4f moment is left out, since its 4f electrons are held in the core.", "Band gap (optB86b-vdW): none, so it is a metal. The density of states at the Fermi level, averaged over about 0.1 eV, is 0.58 per eV per atom."]}, "run_times": {"this_calculation": ["VASP, optB86b-vdW single point, 4 runs (6 atoms): from 19 s (6×6×6 k-mesh, light settings) to 56 s (432 k-points) on 16 vCPUs (AMD EPYC), summing to 2.2 min.", "The learned potential PET-OMat, finite-difference Hessian to precondition DFT's relaxation (6 atoms): 7 s on 4 vCPUs (AMD EPYC).", "VASP, optB86b-vdW relaxation (6 atoms, 6×6×6 k-mesh, 3 steps): 72 s on 16 vCPUs (AMD EPYC).", "VASP, optB86b-vdW single point with band energies (6 atoms, 432 k-points, bands at 45 k-points): 47 s on 16 vCPUs (Intel Xeon).", "Together these used 68 vCPU-minutes."]}}